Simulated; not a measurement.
{"material": "amorphous C₅₆B₄₄ at 2.977 g/cm³", "family": "covalent amorphous films", "design": {"base": "B", "second": "C", "second_percent": 56, "third": null, "third_percent": 0, "fourth": null, "fourth_percent": 0, "packing": 100}, "nominal_atomic_percent": {"B": 44.0, "C": 56.0}, "method": "One cell of this glass, which learned potentials quenched from the melt and DFT then relaxed. One cell's values scatter about the glass's. Springs hindered gas molecules from forming while it was hot, and where there is Si they also hinder any O from bonding to C or H. The density is an input. So fast a quench leaves far more dangling bonds than a real film has, and the composition may really crystallise or unmix. VASP then calculated the cells in r²SCAN+rVV10 at one k-point, without spin. A cell counts as relaxed if no force is over 0.15 eV/Å. A learned potential proposes how the ions follow a strain or a field, and directions in which it slides are pinned. That can leave one cell's modulus a fifth too high. The moduli are Voigt's averages, an upper bound. Neighbours are counted within 0.4 Å of the sum of their covalent radii but not across four-membered rings, and their means are over the atoms other than hydrogen. The mean bond length averages each kind of bond's median, and leaves out bonds to hydrogen. The formation energy is from the elements' crystals and molecules, whose runs had their own cutoff and k-meshes, with no correction. The electrons' responses are plain r²SCAN's. The spectrum is of independent electrons on a finer mesh, with the empty bands raised by HSE06's shift. The index is at 633 nm, from ε∞ in a finite field, with that spectrum's dispersion. A defect's absorption can pull a cell's index below √ε∞.", "check_against_measurements": {"summary": "Against measurements on deposited films, at their measured densities, this method's mean error, and its root-mean-square error in a change, were: Young's modulus 15% high and 31% (9 cases, and 4 with no value); index 31% high and 76% (10 cases, and 7 with no value); dielectric constant κ 4% low and 23% (13 cases, and 1 with no value). Over amorphous materials of all sorts, they were 1% high and 2% for 50 bond lengths, and 1% high and 13% for 53 coordination numbers. The index did no better than predicting no change. No formation energy or thermal conductivity was compared.", "properties": {"Young's modulus": {"bar": "missed, with an error in a change of 31%, against a bar of 22% and 143% for predicting no change", "least_change_taken_as_resolved": "37%"}, "dielectric constant κ": {"bar": "missed, with an error in a change of 23%, against a bar of 15% and 40% for predicting no change", "least_change_taken_as_resolved": "27%"}, "mean bond length": {"bar": "missed, with an error in a change of 2.7% among films, against a bar of 2% and 22% for predicting no change", "least_change_taken_as_resolved": "4%"}, "mean coordination number": {"bar": "missed, with an error in a change of 13% (15% among films), against a bar of 10% and 69% for predicting no change", "least_change_taken_as_resolved": "17%"}}, "failed": {"refractive index": "an error in a change of 76%, against a bar of 3.5% and 18% for predicting no change"}}, "doubts": ["Its gap in r²SCAN is under 0.25 eV on the spectrum's finer mesh, and defect levels often inflate such a cell's ε∞, which here is 13.4."], "atoms_in_the_cell": {"B": 44, "C": 56}, "density_g_per_cm3": 2.977, "youngs_modulus_gpa": 566.394, "mean_coordination": 4.34, "mean_bond_length_angstrom": 1.605, "formation_energy_ev_per_atom": 0.451, "pressure_gpa": 20.629, "bulk_modulus_gpa": 347.882, "shear_modulus_gpa": 230.495, "electronic_dielectric_constant": 13.4, "hse06_gap_between_levels_at_gamma_ev": 0.968, "failures": ["It gave no ions' response. The learned potential, which proposes the ions' moves, kept sliding into other minima."], "structure_from_the_learned_potential": {"cubic_cell_side_angstrom": 8.62, "positions_angstrom": {"B": [[6.439, 5.076, 4.716], [0.497, 1.888, 2.418], [3.28, 3.54, 3.09], [0.984, 7.324, 6.646], [5.805, 8.117, 5.181], [6.068, 0.818, 0.098], [3.887, 7.979, 5.694], [7.433, 2.75, 8.593], [6.307, 1.084, 6.145], [7.205, 7.658, 4.18], [8.158, 2.984, 4.426], [6.826, 4.292, 6.206], [4.206, 2.332, 5.301], [5.139, 1.113, 4.288], [0.645, 3.502, 3.045], [4.901, 5.918, 3.088], [7.723, 5.831, 5.869], [1.154, 0.366, 3.08], [2.561, 5.95, 2.687], [8.375, 1.72, 7.593], [5.982, 1.152, 2.599], [3.433, 1.296, 3.766], [0.93, 4.56, 5.831], [2.216, 8.11, 2.131], [5.666, 8.277, 3.536], [0.66, 5.871, 4.223], [2.891, 4.953, 0.852], [8.279, 0.53, 3.826], [4.22, 4.127, 7.251], [2.184, 0.174, 0.448], [0.66, 7.303, 1.992], [6.327, 5.117, 8.432], [1.921, 2.869, 2.067], [0.2, 5.267, 8.12], [7.357, 5.145, 2.846], [5.976, 7.8, 8.075], [7.379, 6.345, 1.504], [1.938, 3.123, 4.846], [6.657, 3.682, 3.326], [1.957, 1.203, 1.735], [0.069, 3.439, 7.732], [4.425, 2.028, 1.436], [7.67, 2.078, 1.611], [7.528, 8.381, 5.712]], "C": [[7.138, 8.569, 2.847], [5.73, 2.249, 5.244], [8.56, 1.59, 5.016], [1.023, 5.885, 2.653], [3.14, 8.426, 7.861], [3.448, 1.762, 6.583], [1.244, 2.183, 7.581], [7.861, 1.212, 6.236], [2.231, 2.926, 8.246], [7.61, 1.217, 0.252], [5.503, 0.493, 7.333], [4.985, 5.669, 4.683], [1.469, 6.021, 7.637], [4.378, 4.59, 1.092], [3.711, 4.889, 2.431], [0.521, 4.242, 0.685], [7.441, 7.277, 7.938], [4.559, 7.479, 2.823], [4.092, 0.457, 6.95], [1.612, 6.736, 5.237], [5.058, 6.814, 5.691], [2.672, 7.759, 4.66], [6.3, 2.717, 2.239], [3.944, 4.79, 5.142], [6.089, 5.744, 2.122], [1.463, 1.599, 5.167], [5.747, 4.144, 7.3], [0.743, 4.034, 4.463], [1.71, 7.423, 0.824], [7.632, 6.11, 4.206], [5.21, 3.287, 1.014], [2.161, 0.575, 4.289], [5.137, 0.698, 1.307], [2.452, 6.325, 0.088], [0.184, 4.725, 2.118], [1.951, 1.358, 6.546], [3.407, 3.556, 4.625], [3.458, 5.277, 6.394], [7.992, 7.217, 6.594], [8.302, 4.528, 6.693], [7.725, 7.829, 1.71], [5.32, 5.677, 0.831], [3.107, 7.359, 3.205], [6.136, 3.453, 8.508], [3.26, 2.075, 2.422], [1.897, 3.747, 0.753], [7.482, 8.372, 0.363], [6.634, 3.362, 4.817], [1.879, 8.546, 7.101], [3.658, 7.039, 8.072], [3.431, 2.869, 7.569], [4.122, 6.529, 6.717], [4.884, 7.064, 0.365], [2.006, 5.56, 6.339], [7.573, 5.994, 0.02], [4.691, 7.984, 1.481]]}}, "structure_relaxed_by_dft": {"cubic_cell_side_angstrom": 8.62, "positions_angstrom": {"B": [[6.435, 5.006, 4.72], [0.545, 1.831, 2.348], [3.187, 3.411, 3.05], [0.96, 7.329, 6.743], [5.814, 8.096, 5.158], [5.95, 1.089, 0.025], [4.052, 8.143, 5.502], [7.792, 3.286, 0.147], [6.274, 1.137, 6.185], [7.145, 7.702, 4.214], [7.986, 2.699, 4.938], [6.743, 4.361, 6.257], [4.145, 2.384, 5.445], [5.022, 1.058, 4.262], [0.771, 3.479, 3.093], [4.74, 5.667, 3.138], [7.6, 5.933, 5.893], [1.255, 0.323, 2.97], [2.621, 5.876, 2.674], [8.325, 1.851, 7.705], [5.878, 1.222, 2.611], [3.502, 1.284, 3.559], [0.838, 4.636, 5.669], [2.374, 8.083, 2.033], [5.757, 8.334, 3.498], [0.678, 6.354, 4.142], [2.87, 4.877, 0.799], [8.31, 0.89, 3.561], [4.182, 3.982, 7.42], [2.176, 0.085, 0.339], [0.792, 7.322, 2.087], [6.307, 5.193, 8.478], [1.916, 2.834, 2.034], [0.153, 5.276, 8.135], [7.283, 5.245, 3.011], [5.971, 7.801, 8.043], [7.32, 6.426, 1.58], [1.848, 2.892, 4.839], [6.63, 3.721, 3.39], [1.982, 1.151, 1.611], [0.072, 3.423, 7.299], [4.286, 2.172, 0.819], [7.653, 2.134, 1.634], [7.598, 8.551, 5.746]], "C": [[7.216, 0.027, 2.902], [5.612, 2.178, 5.258], [0.016, 1.16, 5.081], [1.106, 5.857, 2.763], [3.128, 8.296, 7.692], [3.451, 1.718, 6.687], [1.225, 2.29, 7.442], [7.799, 1.447, 6.296], [2.139, 2.886, 8.294], [7.5, 1.252, 0.308], [5.492, 0.459, 7.341], [4.926, 5.544, 4.668], [1.427, 6.008, 7.591], [4.379, 4.547, 1.078], [3.682, 4.743, 2.427], [0.342, 4.205, 0.812], [7.546, 7.424, 8.079], [4.865, 7.419, 2.665], [4.091, 0.395, 6.872], [1.716, 6.864, 5.25], [4.978, 6.738, 5.677], [2.833, 7.781, 4.575], [6.264, 2.754, 2.292], [3.907, 4.604, 5.172], [5.882, 6.048, 2.15], [1.519, 1.369, 5.165], [5.717, 4.119, 7.378], [0.56, 3.619, 4.619], [1.762, 7.345, 0.805], [7.713, 6.244, 4.288], [5.359, 3.288, 1.096], [2.242, 0.525, 4.176], [5.143, 0.73, 1.299], [2.454, 6.247, 0.052], [0.173, 4.758, 2.257], [1.972, 1.328, 6.568], [3.278, 3.444, 4.613], [3.425, 5.078, 6.431], [7.958, 7.348, 6.64], [8.274, 4.676, 6.652], [7.835, 7.852, 1.799], [5.252, 5.711, 0.829], [3.307, 7.265, 3.107], [6.324, 3.616, 0.016], [3.312, 2.034, 2.172], [1.774, 3.749, 0.751], [7.776, 8.434, 0.466], [6.559, 3.248, 4.869], [1.835, 8.544, 7.127], [3.636, 6.935, 7.987], [3.524, 2.606, 7.971], [4.151, 6.316, 6.739], [4.828, 7.045, 0.257], [1.982, 5.527, 6.248], [7.551, 6.079, 0.077], [4.774, 8.021, 1.334]]}}, "run_times": ["melt and quenches on learned NEPs in LAMMPS, and an anneal on PET-MAD-S 1.6, 6 runs (100 atoms): 3,444 to 10,691 s each on 4 vCPUs (AMD EPYC, Intel Xeon).", "r²SCAN+rVV10 relaxation in VASP, 6 runs (100 atoms): 291 to 800 s each on 16 vCPUs (AMD EPYC, Intel Xeon).", "r²SCAN response to a field in VASP, 3 runs (100 atoms): 370 to 783 s each on 16 vCPUs (AMD EPYC, Intel Xeon).", "r²SCAN+rVV10 force constants in VASP, with no result, 2 runs: 164 to 336 s each on 16 vCPUs (AMD EPYC, Intel Xeon).", "r²SCAN+rVV10 elastic constants in VASP, 5 runs (100 atoms): 418 to 1,608 s each on 16 vCPUs (AMD EPYC, Intel Xeon).", "HSE06 levels in VASP, 4 runs (100 atoms): 47 to 64 s each on 16 vCPUs (AMD EPYC, Intel Xeon).", "r²SCAN optical spectrum in VASP, 4 runs (100 atoms): 152 to 222 s each on 16 vCPUs (AMD EPYC, Intel Xeon).", "r²SCAN+rVV10 elastic constants in VASP, with no result: 300 s on 16 vCPUs (AMD EPYC).", "r²SCAN response to a field in VASP, with no result: 2,059 s on 16 vCPUs (AMD EPYC).", "r²SCAN+rVV10 force constants in VASP (100 atoms): 534 s on 16 vCPUs (AMD EPYC)."]}